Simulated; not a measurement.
{"title": "Diffusion of B through ZrC, as an interstitial", "series": ["B in conducting carbides, between the sites", "Light impurities in ZrC, between the sites"], "method": "Plane-wave PAW DFT in VASP 6.6.1, in a neutral periodic cell of the ideal crystal, of fixed size, with no spin–orbit coupling. The supercells have no spin, though PBEsol tested the guest's main structures for a moment. The learned potentials PET-OMat-S 1.0 and PET-MAD-S 1.6 proposed structures and shaped the optimiser's steps, and give none of the values. r²SCAN relaxed them with quicker settings: a coarse 2×2×2 k-mesh, a smearing of 0.2 eV, a cutoff of 400 eV, and softer PAW datasets, some with fewer semicore shells. Those also gave the guest's force constants, by central differences with the host held still. Its final energies are single points at 500 eV, with the recommended or harder datasets, on a 5×5×5 mesh in the coarse mesh's density (Harris's energy), extrapolated from a smearing of 0.1 eV to none. For those each structure was given any symmetry that it had within 0.1 Å, and stretched to those datasets' lattice, which was relaxed at 800 eV. r²SCAN+rVV10, PBEsol and RPBE gave single points at those structures on the coarse mesh, stretched to each one's own lattice (for r²SCAN+rVV10 only to first order, by the pressure), and take r²SCAN's correction for the mesh and its force constants. Each relaxed its own gases and elements.", "search": "Between them the potentials found 17 forms and tried 42 paths. r²SCAN's runs on those that could matter numbered 7 for single points, 2 for relaxations and 1 for searches for saddles. Each new saddle that converged was followed down to its ends. Twenty random cases were searched again, harder and from another seed but with the same potentials. They gave no path that was over 0.02 eV (1%) lower. The guest may push out a host atom that stays near, but the crystal has no other defect. In a real film, grain boundaries are often much faster than the lattice.", "definitions": "A migration barrier is the highest saddle of the lowest path found on which the guest can travel without end in those directions, over its lowest form. Directions are on the conventional cell's three axes. The diffusivity is a lone interstitial's, from harmonic transition-state theory for each hop found, summed over the crystal's network of them. It counts only the guest's own vibrations, and leaves out the host's, tunnelling, recrossing, expansion, melting and changes of phase. The theory fails where a barrier is under a few kT, and an error of 0.1 eV is 0.75 decades at 400 °C. The activation energy and D₀ are those of the tangent to ln D against 1/kT. The permeability is the interstitials' steady flux times a film's thickness, with 1 bar of each named gas on one side and no guest on the other. It assumes a dilute solution, surfaces in equilibrium with the gases, and that no compound of the guest forms, so under a reactive gas it's only a coefficient, to be scaled down to the guest's real activity. A relaxation volume is the defect's swelling of the crystal at a fixed shape: the rise in the cell's pressure times its volume, over the bulk modulus for an even scaling of the perfect crystal. A free crystal's can differ much where the crystal is anisotropic or its atoms shift under pressure, and a small one even in sign. The strain energy is roughly what the even swelling would release, and hasn't been taken off.", "known_errors": "The main method was set against measurements of B, C, N or O in compounds: 1 of its activation energies was off by 8% (0.17 eV too high). That had too few cases for a verdict. Any other quantity here is unchecked. In tests, a still finer mesh moved barriers by up to 0.04 eV (3%) in eight cases, harder datasets at 600 eV by up to 0.01 eV (1%) in six, and a self-consistent density by as much in five. The fine mesh's own correction can be 0.2 eV (about 10%), so the path that the coarse one chose may not be quite the lowest. The cell's size wasn't tested. Relaxation volumes come from the coarse mesh, and were up to 12% off for five interstitials, and probably about 20% for copper's vacancy, though one doubtful test gave 50%. A hop that seemed to lie well under the highest had only one single point, which can miss its top.", "host": {"name": "ZrC", "structure": "rock salt", "space_group": "Fm-3m (225)", "r²SCAN lattice constants, Å": [4.712, 4.712, 4.712], "r²SCAN bulk modulus, under a uniform stretch with no relaxation, GPa": 230, "supercell": "128 sites, about 13 Å or more from their images", "formation energy, eV per atom": {"r²SCAN": -1.06, "r²SCAN+rVV10": -1.07, "PBEsol": -0.93, "RPBE": -0.92}, "r²SCAN mean Bader charges, e": {"Zr": 1.97, "C": -1.97}}, "traps": "In r²SCAN, the C vacancy binds this guest by 2.40 eV. In r²SCAN, the Zr vacancy binds this guest by 4.02 eV. That vacancy isn't a plain one: when alone a host atom leaves its site, and with the guest a host atom leaves its site. With vacancies in equilibrium, r²SCAN has at most about 10^-9 of the guests as interstitials at 400 °C. So a measured diffusivity would be that much lower, unless the guest moves faster with vacancies, which wasn't calculated. Such traps lower the effective diffusivity, but not the steady permeation by interstitials.", "values": {"migration barrier in all three dimensions, eV": {"static": {"r²SCAN": 0.38, "r²SCAN+rVV10": 0.41, "PBEsol": 0.64, "RPBE": 0.46}, "with zero-point energies": {"r²SCAN": 0.38, "r²SCAN+rVV10": 0.41, "PBEsol": 0.65, "RPBE": 0.46}}, "agreement": "r²SCAN, r²SCAN+rVV10, PBEsol and RPBE put the lowest static barrier from 0.38 to 0.64 eV, a spread of 68% of r²SCAN's value. Only r²SCAN is at its own minimum and saddle, which may explain part of that.", "diffusivity": {"log₁₀ D, with D in m²/s": {"100 °C": {"r²SCAN": -12.2, "r²SCAN+rVV10": -12.6, "PBEsol": -15.8, "RPBE": -13.3}, "400 °C": {"r²SCAN": -9.8, "r²SCAN+rVV10": -10.1, "PBEsol": -11.8, "RPBE": -10.4}, "800 °C": {"r²SCAN": -8.7, "r²SCAN+rVV10": -8.9, "PBEsol": -10.0, "RPBE": -9.1}}, "activation energy at 400 °C, eV": {"r²SCAN": 0.39, "r²SCAN+rVV10": 0.42, "PBEsol": 0.66, "RPBE": 0.47}, "log₁₀ D₀ at 400 °C, with D₀ in m²/s": {"r²SCAN": -6.9, "r²SCAN+rVV10": -6.9, "PBEsol": -6.9, "RPBE": -6.9}}, "log₁₀ of the permeability, in atoms m⁻¹ s⁻¹": {"under B₂H₆ and H₂": {"100 °C": {"r²SCAN": -11.2, "r²SCAN+rVV10": -10.7, "PBEsol": -11.7, "RPBE": -10.6}, "400 °C": {"r²SCAN": 6.1, "r²SCAN+rVV10": 6.4, "PBEsol": 5.8, "RPBE": 6.4}, "800 °C": {"r²SCAN": 14.2, "r²SCAN+rVV10": 14.4, "PBEsol": 14.0, "RPBE": 14.4}}}}, "the lowest form, in r²SCAN": {"form": "The guest lies 1.71 Å from the nearest site, which is one of Zr.", "guest's nearest atoms' distances, Å": {"C": [1.7, 1.7, 1.7], "Zr": [2.13]}, "guest's Bader charge, e": 0.95, "guest's Bader volume, Å³": 4.3, "quanta of the guest's vibrations, meV": [78, 78, 93], "relaxation volume, Å³": 7.7, "strain energy of the fixed cell, eV": 0.03, "atoms around the guest (x y z from it, Å)": "C -0.87 -1.17 -0.87; C -0.87 0.87 1.17; C 1.17 0.87 -0.87; Zr -1.23 1.23 -1.23; Zr -1.02 -1.47 1.47; Zr 1.47 -1.47 -1.02; Zr 1.47 1.02 1.47; C 1.41 -1.41 1.41"}, "the highest saddle for travel in all three dimensions, in r²SCAN": {"on a hop in which": "the guest moves 2.05 Å", "form": "The guest lies 1.66 Å from the nearest site, which is one of C.", "guest's nearest atoms' distances, Å": {"C": [1.48, 1.48]}, "guest's Bader charge, e": 1.18, "guest's Bader volume, Å³": 4.2, "quanta of the guest's vibrations across the path, meV": [117, 133], "relaxation volume, Å³": 10.5, "strain energy of the fixed cell, eV": 0.05, "atoms around the guest (x y z from it, Å)": "C 0.00 -1.05 -1.05; C 0.00 1.05 1.05; Zr 0.00 -1.48 1.48; Zr 0.00 1.48 -1.48; Zr -2.35 -1.16 -1.16; Zr -2.35 1.16 1.16; Zr 2.35 -1.16 -1.16; Zr 2.35 1.16 1.16; C 2.37 -1.22 1.22; C -2.37 1.22 -1.22; C 2.37 1.22 -1.22; C -2.37 -1.22 1.22"}, "path": {"about": "These hops can be repeated without end, with any steps between forms that differ by under 0.35 Å, which are taken to have no barrier and aren't listed. Energies here are r²SCAN's with the quicker settings, which can be 0.1 eV or more off, over form A, which is the lowest. A form with no energy wasn't fully relaxed in DFT, and its shape may be a learned potential's.", "forms": {"A": {"energy, eV": 0.0, "form": "The guest lies 1.71 Å from the nearest site, which is one of Zr.", "guest's nearest atoms' distances, Å": {"C": [1.7, 1.7, 1.7], "Zr": [2.13]}}}, "hops": [{"from": "A", "to": "A", "in which": "the guest moves 2.05 Å", "top, eV": 0.38}]}, "run_times": ["a perfect crystal, relaxed in r²SCAN in VASP, 5 runs (2 to 12 atoms): 39 to 417 s each on 32 vCPUs (AMD EPYC, Intel Xeon).", "a perfect crystal, relaxed in PBEsol in VASP, 4 runs (2 to 12 atoms): 47 to 209 s each on 32 vCPUs (AMD EPYC, Intel Xeon).", "a perfect crystal, relaxed in RPBE in VASP, 4 runs (2 to 12 atoms): 35 to 324 s each on 32 vCPUs (AMD EPYC, Intel Xeon).", "a perfect crystal, relaxed in r²SCAN+rVV10 in VASP, 4 runs (2 to 12 atoms): 68 to 400 s each on 32 vCPUs (AMD EPYC, Intel Xeon).", "a reference gas, relaxed in r²SCAN in VASP, with its vibrations, 2 runs (2 to 8 atoms): 197 to 926 s each on 16 vCPUs (AMD EPYC).", "a reference gas, relaxed in PBEsol in VASP, with its vibrations, 2 runs (2 to 8 atoms): 195 to 347 s each on 16 vCPUs (AMD EPYC).", "a reference gas, relaxed in RPBE in VASP, with its vibrations, 2 runs (2 to 8 atoms): 90 to 338 s each on 16 vCPUs (AMD EPYC).", "a reference gas, relaxed in r²SCAN+rVV10 in VASP, with its vibrations, 2 runs (2 to 8 atoms): 550 to 2,376 s each on 16 vCPUs (AMD EPYC).", "single points in r²SCAN and r²SCAN+rVV10 in VASP, with Bader charges by critic2, and r²SCAN's levels on the fine mesh, 3 runs (128 to 129 atoms): 4,396 to 7,625 s each on 32 vCPUs (AMD EPYC).", "a PBEsol single point in VASP, on the coarse mesh, 3 runs (128 to 129 atoms): 794 to 1,030 s each on 16 vCPUs (AMD EPYC).", "a RPBE single point in VASP, on the coarse mesh, 3 runs (128 to 129 atoms): 1,046 to 1,648 s each on 16 vCPUs (AMD EPYC, Intel Xeon).", "a search for forms and paths with the learned potential PET-OMat-S 1.0, which only proposes structures (129 atoms): 381 s on 8 vCPUs (AMD EPYC).", "a search for forms and paths with the learned potential PET-MAD-S 1.6, which only proposes structures (129 atoms): 556 s on 8 vCPUs (AMD EPYC).", "the choice of the next runs, with any further paths from the learned potential PET-OMat-S 1.0, 3 runs: 2 to 4 s each on 4 vCPUs (AMD EPYC).", "a r²SCAN single point in VASP, to screen a proposed structure, 7 runs (129 atoms): 851 to 1,111 s each on 16 vCPUs (AMD EPYC, Intel Xeon).", "a r²SCAN relaxation in VASP, with the guest's force constants, 2 runs (129 atoms): 4,455 to 6,170 s each on 32 vCPUs (AMD EPYC, Intel Xeon).", "a r²SCAN search for a saddle in VASP, with the guest's force constants and a descent to its ends (129 atoms): 4,044 s on 32 vCPUs (AMD EPYC).", "PBEsol single points in VASP, with and without spin, 2 runs (129 atoms): 1,724 to 1,930 s each on 16 vCPUs (Intel Xeon)."]}